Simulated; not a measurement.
{"material": "amorphous SiO₂/largely crystalline HfO₂ with an oxide layer of 75% Nb and 25% Li", "family": "dipole layers between amorphous silica and largely crystalline hafnia", "design": {"dopant": "Li", "codopant": "Nb", "share": 75}, "added_cations_1e14_per_cm2": {"Li": 1.81, "Nb": 5.44}, "method": "Learned potentials made this structure. NEP89 quenched the two films, and PET-MAD relaxed them, and then, with every mass set to 25 u, melted the middle of the stack at 5000 K, held it at 3200 K for 4.5 ps, cooled it to 1400 K in 9 ps and then to 100 K, and relaxed it. r²SCAN at 500 eV (PAW, Γ point, dipole correction) then relaxed it for up to 12 steps, towards 0.12 eV/Å. Atoms tagged 0 stayed where the potentials put them, and those tagged 2 moved as one body. The undoped stacks' and crystalline oxides' values were calculated beforehand in the DFT code, with the same PAW files. A threshold shift is the vacuum step of a blank, which is the same stack with a layer of HfO₂, less this stack's.", "check_against_measurements": "This method missed its check: for six elements, differences between mean shifts were 0.32 V off, where 0.25 was allowed and predicting no change gives 0.44. That supports a large change's direction, and not its size. The other quantities are unchecked. No measured shift was compared for Li. No measured shift was compared for Nb.", "limits": "There is no silicon channel, gate metal or fixed charge, and the layer was put at the interface by hand. The potentials have no explicit long-range electrostatics. PET-MAD's energies favour large dipoles more than r²SCAN's do, so it probably exaggerates differences between layers. The slab's free faces can set its gap. The melt's height is fixed by an assumed volume for each oxide, which the added thickness mostly repeats.", "note": "This is one small glass. Its step scatters from glass to glass by 0.6 to 1.2 V, depending on the layer, so only the mean of many is a prediction. A state's shares are as the DFT code divides it among the atoms, and another division would give other shares.", "zero_of_the_shifts": "The blank only adds HfO₂ to HfO₂, which should shift nothing, yet its vacuum step lies 0.26 ± 0.05 V from that of the stack with no layer, for an unknown cause. So the zero of these shifts is unsure by about that much, and those from the blank were mostly more negative than the measured ones.", "threshold_shift_of_all_cells_V": {"mean": -0.38, "standard_error": 0.066, "cells": 128, "mean_from_the_stack_with_no_layer": -0.116}, "r2SCAN": {"vacuum_step_hafnia_less_silica_eV": -0.97, "slab_gap_eV": 3.442, "highest_filled_state_shares": {"Si": 0.0, "O": 0.95, "Hf": 0.05, "Li": 0.0, "Nb": 0.0}, "lowest_empty_state_shares": {"Si": 0.01, "O": 0.29, "Hf": 0.02, "Li": 0.0, "Nb": 0.68}, "threshold_shift_V": -0.278, "largest_force_left_eV_per_angstrom": 0.093, "dopants": {"Li": {"effective_coordination_number": 3.0, "oxygen_bond_angstrom": 1.944, "share_of_its_oxygens_on_Si": 0.5, "share_of_its_oxygens_on_Hf": 0.5}, "Nb": {"effective_coordination_number": 4.67, "oxygen_bond_angstrom": 1.92, "share_of_its_oxygens_on_Si": 0.36, "share_of_its_oxygens_on_Hf": 0.44}}, "Si_O_Si_bridges": 43, "oxygens_on_one_Si": 10, "O_O_bonds": 0}, "structure_from_the_learned_potentials": {"cell_angstrom": [10.5, 10.5, 29.0], "elements": "Si O O O O O O Si O Si O O Si O Si Si O O O O O O O Si O Si Si Si O Si O O Si O Si O O O Si Si O O O O O O Si Si O O O O O O Si Si O O O O O Si Si O O O O Si O Si O Si Hf O O Hf O O Hf Hf Hf O O Hf O O Hf O O O O O O Hf Hf O O Hf O O O O O O O O Hf O O Hf O O Hf Hf O O Hf O O O O O O Hf O Hf O O O Hf O O O Hf Hf Hf Hf O O O O O Hf Hf O O O Li Nb O O Nb O O Nb O O O O Nb O O Nb Nb O Li O O", "tags": "111010101010111010011001010101100011111010010110000111001101001101000001211112221112221121212212111211121112221221221211222121111212212121212222111111111111111111111111", "positions_angstrom": [[8.93, 5.735, 13.331], [2.492, 10.394, 11.306], [9.693, 7.367, 16.488], [4.388, 4.452, 6.047], [10.007, 0.655, 16.462], [7.135, 4.186, 5.98], [0.077, 0.444, 10.518], [8.097, 5.47, 6.355], [2.439, 0.756, 16.433], [2.338, 1.19, 5.791], [6.329, 1.369, 9.761], [5.652, 2.505, 7.424], [4.43, 7.281, 9.28], [7.064, 6.926, 9.851], [2.843, 5.768, 10.309], [0.326, 8.301, 8.416], [7.152, 9.544, 10.906], [5.387, 7.601, 8.024], [7.51, 8.94, 6.958], [4.933, 0.455, 11.615], [5.382, 6.074, 14.341], [2.685, 3.723, 7.759], [7.8, 0.941, 7.548], [10.287, 2.015, 10.291], [9.202, 10.196, 5.402], [6.464, 0.501, 11.121], [0.176, 9.542, 5.734], [3.785, 3.759, 12.229], [9.549, 5.746, 5.654], [3.524, 1.099, 11.138], [1.426, 6.346, 10.848], [5.148, 8.707, 5.763], [6.307, 1.23, 8.196], [0.181, 9.492, 7.348], [1.148, 9.756, 10.746], [7.883, 6.745, 14.023], [9.871, 7.725, 9.652], [4.398, 6.25, 10.616], [7.284, 5.452, 9.082], [5.132, 10.328, 6.019], [9.933, 5.385, 14.518], [1.743, 5.409, 5.819], [5.978, 4.854, 8.261], [7.568, 4.476, 10.313], [0.517, 6.892, 7.626], [3.346, 1.764, 9.645], [6.373, 7.27, 13.882], [0.481, 6.482, 6.052], [0.49, 7.967, 5.266], [2.345, 2.781, 5.334], [3.814, 0.568, 5.474], [4.93, 8.57, 10.165], [1.507, 8.988, 9.347], [2.908, 4.253, 10.897], [2.765, 4.144, 6.189], [6.256, 7.944, 6.694], [8.784, 2.263, 9.767], [6.169, 7.615, 12.327], [8.501, 5.274, 7.931], [3.32, 4.613, 13.535], [6.557, 0.323, 5.356], [7.849, 10.387, 6.287], [6.37, 8.106, 10.809], [0.542, 8.651, 11.77], [1.267, 0.123, 5.162], [0.911, 2.645, 9.331], [5.297, 0.058, 7.645], [2.272, 2.344, 8.504], [1.971, 1.234, 7.375], [5.749, 4.013, 6.87], [7.004, 6.656, 6.075], [0.091, 7.248, 11.07], [10.059, 2.233, 23.403], [7.202, 0.258, 16.645], [7.178, 4.016, 20.26], [0.606, 5.767, 19.691], [9.337, 9.283, 18.264], [3.661, 3.982, 23.83], [2.219, 7.48, 22.308], [4.81, 5.73, 23.396], [3.325, 3.934, 18.438], [6.762, 8.519, 17.828], [7.205, 7.502, 20.15], [10.058, 5.732, 23.412], [6.059, 5.731, 21.811], [6.101, 0.48, 23.777], [0.513, 2.313, 19.785], [1.981, 4.051, 20.061], [8.91, 7.483, 23.838], [2.444, 9.844, 13.988], [8.913, 0.489, 23.838], [1.957, 0.55, 20.152], [8.911, 3.981, 23.833], [4.808, 9.228, 23.402], [0.441, 9.226, 19.705], [0.809, 9.226, 21.826], [7.248, 0.383, 19.919], [8.4, 4.013, 18.702], [4.465, 9.508, 17.793], [0.852, 3.984, 23.776], [0.432, 3.866, 16.356], [1.688, 5.995, 17.926], [9.903, 4.032, 20.114], [3.337, 9.229, 22.014], [9.686, 5.509, 18.061], [6.253, 8.554, 14.852], [3.189, 7.508, 18.27], [8.588, 2.234, 22.014], [0.853, 0.482, 23.776], [7.474, 7.482, 22.305], [4.222, 5.719, 18.43], [3.661, 7.48, 23.829], [10.06, 9.232, 23.413], [5.768, 5.782, 19.726], [8.588, 9.234, 22.027], [3.333, 5.731, 22.013], [8.565, 0.726, 18.204], [0.816, 2.231, 21.821], [4.74, 3.906, 19.932], [4.678, 0.381, 19.904], [0.807, 5.735, 21.824], [3.34, 2.229, 22.02], [6.102, 3.987, 23.777], [5.782, 2.145, 19.688], [3.662, 0.478, 23.833], [5.893, 9.186, 19.632], [9.961, 0.577, 19.824], [1.843, 9.214, 18.245], [4.619, 7.653, 19.778], [7.476, 0.484, 22.31], [9.891, 7.417, 19.796], [8.586, 5.734, 22.023], [6.101, 7.477, 23.772], [8.472, 7.374, 18.277], [7.472, 3.984, 22.304], [3.128, 0.5, 18.474], [4.808, 2.231, 23.409], [1.928, 7.415, 20.139], [6.062, 2.237, 21.826], [4.328, 2.171, 18.181], [0.852, 7.483, 23.786], [6.062, 9.227, 21.819], [2.223, 3.98, 22.304], [2.225, 0.48, 22.306], [10.028, 2.845, 11.712], [1.756, 6.312, 15.204], [5.355, 3.644, 12.081], [10.233, 9.217, 16.507], [8.118, 3.079, 11.434], [7.192, 2.397, 18.247], [9.692, 2.457, 18.138], [0.246, 5.798, 16.187], [4.76, 0.402, 15.274], [1.778, 2.293, 18.165], [3.574, 5.696, 15.198], [3.86, 7.218, 16.338], [8.122, 4.371, 12.926], [3.204, 2.139, 12.415], [7.161, 5.651, 18.239], [2.992, 0.85, 14.532], [7.376, 1.441, 12.079], [9.577, 6.421, 12.01], [0.781, 1.995, 16.378], [5.816, 9.665, 16.298], [3.542, 4.284, 16.346], [6.192, 4.586, 13.337], [1.374, 1.991, 14.601], [3.005, 6.578, 8.813]]}, "structure_after_r2SCAN": {"cell_angstrom": [10.5, 10.5, 29.0], "elements": "Si O O O O O O Si O Si O O Si O Si Si O O O O O O O Si O Si Si Si O Si O O Si O Si O O O Si Si O O O O O O Si Si O O O O O O Si Si O O O O O Si Si O O O O Si O Si O Si Hf O O Hf O O Hf Hf Hf O O Hf O O Hf O O O O O O Hf Hf O O Hf O O O O O O O O Hf O O Hf O O Hf Hf O O Hf O O O O O O Hf O Hf O O O Hf O O O Hf Hf Hf Hf O O O O O Hf Hf O O O Li Nb O O Nb O O Nb O O O O Nb O O Nb Nb O Li O O", "tags": "111010101010111010011001010101100011111010010110000111001101001101000001211112221112221121212212111211121112221221221211222121111212212121212222111111111111111111111111", "positions_angstrom": [[9.113, 5.676, 13.302], [2.525, 10.423, 11.261], [10.14, 7.638, 16.164], [4.388, 4.452, 6.047], [10.445, 0.908, 16.205], [7.135, 4.186, 5.98], [0.071, 0.439, 10.588], [8.097, 5.47, 6.355], [2.866, 1.053, 16.194], [2.338, 1.19, 5.791], [6.345, 1.463, 9.752], [5.652, 2.505, 7.424], [4.498, 7.29, 9.32], [7.144, 6.971, 9.702], [2.948, 5.75, 10.307], [0.326, 8.301, 8.416], [7.301, 9.627, 10.649], [5.387, 7.601, 8.024], [7.51, 8.94, 6.958], [5.011, 0.337, 11.499], [5.7, 6.243, 14.142], [2.685, 3.723, 7.759], [7.8, 0.941, 7.548], [10.287, 2.027, 10.371], [9.202, 10.196, 5.402], [6.555, 0.512, 11.053], [0.176, 9.542, 5.734], [4.104, 3.732, 12.041], [9.549, 5.746, 5.654], [3.629, 1.042, 11.016], [1.522, 6.279, 10.844], [5.148, 8.707, 5.763], [6.307, 1.23, 8.196], [0.181, 9.492, 7.348], [1.165, 9.762, 10.748], [8.202, 6.804, 14.007], [9.92, 7.704, 9.667], [4.453, 6.311, 10.691], [7.305, 5.454, 9.056], [5.132, 10.328, 6.019], [10.191, 5.347, 14.431], [1.743, 5.409, 5.819], [5.978, 4.854, 8.261], [7.65, 4.557, 10.317], [0.517, 6.892, 7.626], [3.419, 1.727, 9.55], [6.746, 7.401, 13.739], [0.481, 6.482, 6.052], [0.49, 7.967, 5.266], [2.345, 2.781, 5.334], [3.814, 0.568, 5.474], [5.044, 8.581, 10.16], [1.513, 9.005, 9.333], [3.137, 4.206, 10.767], [2.765, 4.144, 6.189], [6.256, 7.944, 6.694], [8.794, 2.28, 9.806], [6.576, 7.694, 12.178], [8.501, 5.274, 7.931], [3.792, 4.628, 13.344], [6.557, 0.323, 5.356], [7.849, 10.387, 6.287], [6.555, 8.178, 10.659], [0.637, 8.601, 11.759], [1.267, 0.123, 5.162], [0.95, 2.61, 9.402], [5.297, 0.058, 7.645], [2.272, 2.344, 8.504], [1.971, 1.234, 7.375], [5.749, 4.013, 6.87], [7.004, 6.656, 6.075], [0.192, 7.198, 11.049], [10.518, 2.511, 23.094], [7.603, 0.536, 16.335], [7.631, 4.286, 19.952], [1.045, 6.053, 19.384], [9.775, 9.549, 17.956], [4.12, 4.26, 23.521], [2.678, 7.758, 21.999], [5.269, 6.008, 23.087], [3.786, 4.157, 18.174], [7.195, 8.78, 17.519], [7.668, 7.78, 19.839], [10.516, 6.01, 23.103], [6.518, 6.009, 21.502], [6.56, 0.758, 23.468], [0.938, 2.601, 19.493], [2.418, 4.346, 19.753], [9.369, 7.761, 23.53], [2.668, 9.947, 13.932], [9.372, 0.767, 23.529], [2.388, 0.796, 19.871], [9.37, 4.259, 23.524], [5.267, 9.506, 23.093], [0.874, 9.512, 19.403], [1.268, 9.504, 21.518], [7.694, 0.656, 19.618], [8.831, 4.293, 18.391], [4.886, 9.747, 17.494], [1.311, 4.262, 23.467], [1.085, 4.159, 16.197], [2.062, 6.374, 17.594], [10.336, 4.316, 19.806], [3.796, 9.507, 21.705], [10.102, 5.789, 17.758], [6.634, 8.744, 14.611], [3.62, 7.793, 17.994], [9.048, 2.511, 21.705], [1.312, 0.76, 23.468], [7.934, 7.76, 21.996], [4.601, 5.988, 18.193], [4.12, 7.758, 23.52], [10.519, 9.51, 23.105], [6.2, 6.058, 19.423], [9.047, 9.512, 21.718], [3.792, 6.009, 21.704], [9.028, 1.003, 17.852], [1.275, 2.509, 21.512], [5.206, 4.157, 19.632], [5.123, 0.633, 19.62], [1.266, 6.013, 21.516], [3.799, 2.507, 21.711], [6.561, 4.265, 23.468], [6.254, 2.392, 19.382], [4.121, 0.756, 23.524], [6.359, 9.456, 19.341], [10.396, 0.868, 19.494], [2.268, 9.497, 17.944], [5.08, 7.932, 19.487], [7.934, 0.761, 22.001], [10.336, 7.693, 19.49], [9.046, 6.012, 21.715], [6.56, 7.755, 23.464], [8.912, 7.654, 17.97], [7.931, 4.262, 21.996], [3.575, 0.758, 18.213], [5.267, 2.508, 23.1], [2.381, 7.688, 19.835], [6.521, 2.515, 21.517], [4.805, 2.408, 17.886], [1.31, 7.761, 23.477], [6.521, 9.504, 21.511], [2.682, 4.258, 21.995], [2.684, 0.757, 21.997], [9.987, 2.86, 11.76], [2.104, 6.51, 14.787], [5.686, 3.55, 11.858], [10.746, 9.487, 16.174], [8.039, 3.106, 11.436], [7.654, 2.663, 17.941], [10.155, 2.756, 17.801], [0.673, 6.058, 15.922], [5.113, 0.566, 14.965], [2.253, 2.524, 17.94], [3.919, 5.908, 14.948], [4.213, 7.424, 16.05], [8.179, 4.375, 12.963], [3.48, 2.145, 12.268], [7.576, 5.925, 17.932], [3.315, 0.976, 14.284], [7.42, 1.388, 12.086], [9.689, 6.312, 11.93], [1.226, 2.274, 16.141], [6.232, 9.919, 16.018], [3.968, 4.53, 16.12], [6.247, 4.619, 13.275], [1.741, 2.192, 14.349], [3.102, 6.555, 8.827]]}, "run_times": ["melt and quench of 2 cells with the learned potential PET-MAD, 64 runs (168 atoms): 2,368 to 6,025 s each on 4 vCPUs (AMD EPYC, Intel Xeon).", "r²SCAN relaxation, 128 runs (168 atoms): 86 to 1,017 s each on 16 vCPUs (AMD EPYC, Intel Xeon).", "HSE06 single point, 4 runs (168 atoms): 381 to 480 s each on 16 vCPUs (AMD EPYC)."]}